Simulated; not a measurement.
{"formula": "PdB2O4", "space_group": "I-42d", "property": "point defect", "of": {"defect": "N on O's site", "site": ["O", "16e", 0.0698, 0.6625, 0.248]}, "method": {"name": "r²SCAN supercell at one k-point, searched from several starting structures in PBEsol, corrected for its size, and set against HSE06's band edges", "program": "VASP 6.6.1, with our DFT code for the band edges and the permittivity, our DFT code for the search for higher spins, and pydefect 0.10.1 for the correction", "known_error": "Twenty-four acceptors' levels were 0.26 eV from measured ones on average, and mostly too deep; formation energies were 0.5 eV off for Schottky and Frenkel pairs, nearly all in halides, and a like calculation of neutral oxygen vacancies was 0.8 eV off."}, "notes": ["N₂ and O₂ are taken as no richer than at 1000 K and 1 bar, and all else is at 0 K.", "The remaining notes are on the crystal's structure and ground state.", "In our tests on compounds of Rh, Ir, Pd, Pt or Au with oxygen or a halogen, the gap in r²SCAN was typically 30 to 50% narrower than HSE06's, which may itself be too wide."], "caution": "Some of these results are doubtful; see the notes after them.", "values": {"host_band_gap_eV": 2.92, "stable_charges": null, "transition_levels": [{"charges": "+1/0", "above_valence_band_eV": null, "below_conduction_band_eV": null}, {"charges": "0/-1", "above_valence_band_eV": 2.3, "below_conduction_band_eV": 0.62}], "formation_energy_with_fermi_level_at_valence_band_top_eV": {"+1": null, "0": 3.28, "-1": 5.58}, "formation_energy_with_fermi_level_in_mid_gap_eV": 3.28, "growth_for_these_energies": {"favours_the_defect": "most", "chemical_potentials_from_elements_at_0_K_eV": {"N": -1.03, "O": -1.24}, "in_equilibrium_with": ["N₂ gas at 1000 K and 1 bar", "elemental Pd", "solid B₂O₃ from the Materials Project"]}, "unpaired_electrons": {"+1": null, "0": 1, "-1": 0}, "capture_of_a_carrier": {"charge_before": -1, "captures": "hole", "zero_phonon_line_eV": 2.3, "relaxation_energy_eV": 0.49, "mean_phonon_energy_meV": 108, "huang_rhys_factor": null, "classical_barrier_to_nonradiative_capture_eV": null, "emission_peak_if_radiative_eV": 1.81, "emission_width_at_300_K_eV": 0.55}}, "structure": {"cell": {"a": 11.685, "c": 5.709}, "sites": [["Pd", "4a", 0, 0, 0], ["Pd", "8d", 0.4196, 0.25, 0.125], ["B", "8d", 0.9992, 0.25, 0.125], ["B", "16e", 0.1483, 0.6846, 0.4465], ["O", "8d", 0.2487, 0.25, 0.125], ["O", "8d", 0.5893, 0.25, 0.125], ["O", "16e", 0.0698, 0.6625, 0.248], ["O", "16e", 0.0736, 0.1872, 0.2913]], "relaxed_in": "r²SCAN", "starting_structure": "a measured one from the Crystallography Open Database"}, "ground_state": {"method": "r²SCAN", "program": "our DFT code", "energy_above_hull_meV_per_atom": 0, "magnetic_order": "none"}, "notes_on_the_results": {"notes": ["Charges from +1 to −1 were calculated, in a supercell of 126 atoms whose images lie 11.7 Å apart. There, at one mean-value k-point, away from Γ, VASP relaxed eleven defect structures with PBEsol, and then, with r²SCAN, the best at each charge that the defect held. A relaxation stops, often at its first step in the second functional, once it is predicted to gain under 4 meV more in the first or 8 meV in the second, and that gain is counted. One that runs out of steps may have up to 50 meV left. The size correction (after Kumagai and Oba) uses a static permittivity of 6.3 to 6.5 by axis. Of three sites it is on the one that is lowest at a charge of −1, by 0.22 and 0.25 eV in PBEsol. Its other charges were started only there, and on another site its levels may differ. Of the four sites that O has, only three were calculated.", "Aligned by the mean electrostatic potential, HSE06's valence-band top lies 1.04 eV below r²SCAN's, and its conduction-band bottom 0.71 eV above r²SCAN's, whose gap is 1.18 eV with the supercell's settings. Unless it is said below, a deep level stays put while those edges move, so its depth changes by that edge's shift.", "At a charge of −1, it has 2 B at 1.47 Å and 1 Pd at 1.98 Å, where O had 2 B at 1.48 Å and 1 Pd at 2.07 Å. At a charge of 0, with one unpaired electron and 57% of the atoms' spin on one N, it has 2 B at 1.53 Å and 1 Pd at 1.93 Å, where O had 2 B at 1.48 Å and 1 Pd at 2.07 Å. At a charge of +1, it has 2 B at 1.54 Å and 1 Pd at 1.91 Å, where O had 2 B at 1.48 Å and 1 Pd at 2.07 Å.", "Where a closed shell's last filled and first empty orbitals lay close in energy and were at least partly localised, our DFT code relaxed it in r²SCAN both without spin and as a triplet. For the charge of +1, where they lay 0.04 eV apart, the triplet puts a hole into the valence band, and so isn't counted as a state of the defect; its total energy is 0.30 eV lower than the closed shell's. With the true, wider gap the defect might hold such a triplet, so the spin at +1 is unsure in r²SCAN. For the charge of −1, where they lay 0.38 eV apart, the triplet puts an electron into the conduction band, and so isn't counted as a state of the defect; its total energy is 0.37 eV higher than the closed shell's. No state with opposed spins and no net moment was sought.", "For the charge of +1 the higher spin is passed over only for how its spread carriers are counted. With the true, wider gap the defect might hold them otherwise than in r²SCAN, and that spin might then be the lower. So the energy at a charge of +1 turns on that, and isn't settled. That leaves the list of stable charges and the level (+1/0) unsettled.", "At a charge of −1 the defect can capture a hole from the valence-band top, which frees 2.30 eV. The atoms then move, by 0.9 amu^½ Å in mass-weighted distance, and give 0.49 eV to phonons, so the emission peaks at 1.81 eV. Of that relaxation, 0.15 eV is the correction for the cell's size, mostly for the ions' polarisation beyond it. The motion and its forces are only those within the cell. By the forces that set off that motion, the phonons' mean energy is 108 meV. That makes the band 0.54 eV wide at half its height in the cold, and 0.55 eV at 300 K. The classical barrier to capture and the Huang–Rhys factor are too sensitive to the small forces that were left on the initial structure to be given. Any error in HSE06's gap passes into these energies. Stiff modes rule the phonons' mean energy, so a Huang–Rhys factor made from it would be a lower bound. In our tests in GaN, this method's emission peaks were 0.15 to 0.9 eV too low.", "Not every starting structure settled in the search for a distortion that traps a hole at a charge of −1, so a lower state at a charge of 0 may have been missed.", "This method gives each carrier all of its band edge's move from r²SCAN to HSE06, or none of it, though a carrier may really take a part. Carriers that several atoms near the defect share are given none, which may leave the calculated state too low at a charge of +1. So the energy at a charge of +1 turns on that, and isn't settled. That leaves the same results unsettled.", "The level (0/−1) lies inside r²SCAN's own conduction band, and would leave the gap if it moved with that edge to HSE06's. Only the nearest neighbours are listed, so longer bonds may be left out. In such a compound of Pd, HSE06's gap may be too wide as well as too narrow, and the levels' depths err with it. The edges' error also passes into the formation energies of charged states, and of those with a shallow or localised carrier.", "With two or more holes, this defect may have a lower structure than the search found, since the atoms around it can then bond or move in more ways than were tried. So the values that this is likeliest to change aren't given, and the others are for the structures that were found."]}, "run_times": {"this_property": ["Our DFT code, r²SCAN single point (42 atoms, 24 k-points): 22 s on 4 vCPUs (Intel Xeon).", "Our DFT code, HSE06 single point with band energies (42 atoms, 45 k-points, bands at 2 k-points): 4.4 min on 16 vCPUs (Intel Xeon).", "Our DFT code, r²SCAN single point with band energies (42 atoms, 45 k-points, bands at 4 k-points): 27 s on 4 vCPUs (Intel Xeon).", "Our DFT code, r²SCAN DFPT Γ-point phonons, permittivity and Born charges with their ground state (42 atoms, 81 k-points, further k-points of its own for the field's response): 5.7 min on 16 vCPUs (AMD EPYC).", "pydefect, finite-size charge corrections, 14 runs: 2 to 4 s each on 4 vCPUs, summing to 35 s.", "Our DFT code, r²SCAN relaxation of a supercell's atoms, to compare its spins, 4 runs (126 atoms, 1 k-point): from 72 s (3 steps) to 7.4 min (spin-polarised, 5 steps) on 4 vCPUs (Intel Xeon), summing to 14 min.", "Its runs, timed or not, include those on the perfect crystal, and any on an element, but not those behind its hull of competing phases."]}}